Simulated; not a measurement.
{"formula": "LiCuGa2Te4", "space_group": "I-4", "property": "spin–orbit splittings at the band edges", "method": {"name": "r²SCAN with spin–orbit coupling", "program": "dft", "known_error": "In our tests on 11 semiconductors with no atom heavier than tellurium, r²SCAN's split-off energies were typically 5% under the measured ones (in Carrier and Wei, arXiv:cond-mat/0403409), while its gaps are usually too narrow, and its spin splittings have had only one test against measurement (Sakano et al., arXiv:1205.3005)."}, "notes": ["The bands, and so the gap, were made self-consistent with spin–orbit coupling, with no atom moved.", "Coordinates of k are in the reciprocal axes of the conventional cell.", "The remaining notes are on the crystal's structure and ground state.", "r²SCAN+rVV10 puts Cu's and Ag's filled d levels too high, so such a compound's gap is typically 0.6 to 1.1 eV too narrow, and can close.", "With spin–orbit coupling a gap in r²SCAN+rVV10 is usually too narrow, so it needn't be nearer the real one than the gap without."], "values": {"r²SCAN_gap_without_the_coupling_eV": 1.25, "r²SCAN_gap_with_the_coupling_eV": 1.07, "valence_top_at": "Γ", "conduction_bottom_at": "zone-boundary point k = (0.5, 0.5, 0)", "valence_split_off_energy_eV": 0.59, "valence_spin_splitting_meV": 0, "valence_spin_splitting_coefficient_α_eV_Å": 0.16, "conduction_spin_splitting_meV": 0, "conduction_spin_splitting_coefficient_α_eV_Å": 0.28}, "structure": {"cell": {"a": 6.113, "c": 11.971}, "sites": [["Li", "2a", 0, 0, 0], ["Cu", "2c", 0, 0.5, 0.25], ["Ga", "2b", 0, 0, 0.5], ["Ga", "2d", 0, 0.5, 0.75], ["Te", "8g", 0.2421, 0.2506, 0.3718]], "relaxed_in": "r²SCAN+rVV10", "starting_structure": "a calculated one, made by putting other elements into a structure from the Materials Project or the Crystallography Open Database and relaxing it with the learned potential PET-OMat"}, "ground_state": {"method": "r²SCAN+rVV10", "program": "dft", "energy_above_hull_meV_per_atom": 10, "magnetic_order": "none"}, "notes_on_the_results": {"notes": ["Without the coupling, the valence edge at Γ has three levels within 84 meV. With it, the second pair of levels there lies 59 meV lower than the first, and the third 626 meV lower. That fits one threefold level which the crystal field has split, with a split-off energy of 593 meV, though the levels' orbitals weren't examined.", "Without the coupling, the conduction edge isn't a threefold level that lies clear of the other bands, so it gets no split-off energy.", "Spins at the valence edge: the band's two branches lie within 1 meV of each other. Near Γ they part by 2αk, with a linear coefficient α of 0.16 eV Å across [0 0 1] and next to nothing along it. The spins turn the opposite way to k as k goes round the point, in Dresselhaus's pattern. Their component along any one axis makes up at most 50% of their squared length, with each direction of k weighted by its splitting squared. Rashba's pattern makes up 0% of the spins' squared length, with the same weights.", "Spins at the conduction edge: the band's two branches lie within 1 meV of each other. Near the zone-boundary point k = (0.5, 0.5, 0) they part by 2αk, with a linear coefficient α of 0.28 eV Å roughly along [2 3 0], 0.19 along [0 0 1], and next to nothing at right angles to both. The spins mix Rashba's pattern with a radial one. Their component along any one axis makes up at most 70% of their squared length, with each direction of k weighted by its splitting squared. The points that are equivalent to it, or nearly, have other axes, and over them all the share is 36%. Rashba's pattern makes up 26% of the spins' squared length, with the same weights."]}, "run_times": {"this_property": ["r²SCAN single point (8 atoms, 4×4×4 k-mesh): 5 s on 4 vCPUs (Intel Xeon 6975P-C).", "r²SCAN single point (8 atoms, 200 k-points): 17 s on 4 vCPUs (Intel Xeon).", "r²SCAN single point with band energies, 2 runs (8 atoms, 4×4×4 k-mesh): 18 s (bands at 23 k-points) and 28 s (bands at 62 k-points) on 4 vCPUs (Intel Xeon).", "r²SCAN+SOC single point with band energies (8 atoms, 4×4×4 k-mesh, with a search for the band edges over many further k-points): 20 s on 16 vCPUs (Intel Xeon).", "Together these used 9.9 vCPU-minutes."]}}